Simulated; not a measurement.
{"material": "amorphous Al₆₂Ta₂₃Mg₁₅ oxide", "family": "amorphous high-κ oxides", "design": {"base": "Al", "second": "Mg", "second_percent": 15, "third": "Ta", "third_percent": 23, "fourth": null, "fourth_percent": 0, "nitrogen": 0}, "nominal_atomic_percent": {"Al": 23.35, "Mg": 5.65, "O": 62.34, "Ta": 8.66}, "method": "One cell of this glass, which learned potentials quenched from the melt and DFT then relaxed. One cell's values scatter about the glass's. Springs kept the hot anions from pairing. So fast a quench leaves more disorder than a real glass has, and the composition may really crystallise or unmix. VASP then calculated the cells in r²SCAN+rVV10 at one k-point, without spin. A cell counts as relaxed if no force is over 0.15 eV/Å. A learned potential proposes how the ions follow a strain or a field, and directions in which it slides are pinned. That can leave one cell's modulus a fifth too high. The moduli are Voigt's averages, an upper bound. Neighbours are counted within 1.32 times the cation's usual distance to its three nearest anions, and their means are over the cations. The mean bond length averages each kind of bond's median. The formation energy is from the elements' crystals and molecules, whose runs had their own cutoff and k-meshes, with no correction. The electrons' responses are plain r²SCAN's. The spectrum is of independent electrons on a finer mesh, with the empty bands raised by HSE06's shift. Tauc's line is fitted where α is 30,000 to 200,000 per cm, and no gap is given where it ends well below the cells' lowest transitions. The index is at 633 nm, from ε∞ in a finite field, with that spectrum's dispersion.", "check_against_measurements": {"summary": "Against measurements on dense films and bulk glasses of oxides and oxynitrides, this method's mean error, and its root-mean-square error in a change, were: density 1% low and 5% (45 cases); Young's modulus 18% low and 21% (29 cases); index 1% high and 3% (34 cases); dielectric constant κ 3% low and 37% (76 cases); Tauc gap 13% low and 23% (31 cases, and 1 with no value). Over amorphous materials of all sorts, they were 1% high and 2% for 50 bond lengths, and 1% high and 13% for 53 coordination numbers. No formation energy or thermal conductivity was compared.", "properties": {"density": {"bar": "met", "least_change_taken_as_resolved": "12%"}, "Young's modulus": {"bar": "missed, with an error in a change of 21% (23% among films), against a bar of 11% and 64% for predicting no change", "least_change_taken_as_resolved": "26%"}, "refractive index": {"bar": "missed, with an error in a change of 4.1% among films, against a bar of 3.5% and 19% for predicting no change", "least_change_taken_as_resolved": "7%"}, "dielectric constant κ": {"bar": "missed, with an error in a change of 37% (45% among films), against a bar of 15% and 90% for predicting no change", "least_change_taken_as_resolved": "57%"}, "Tauc gap": {"bar": "missed, with an error in a change of 23%, against a bar of 9% and 39% for predicting no change", "least_change_taken_as_resolved": "26%"}, "mean bond length": {"bar": "missed, with an error in a change of 2.7% among films, against a bar of 2% and 22% for predicting no change", "least_change_taken_as_resolved": "4%"}, "mean coordination number": {"bar": "missed, with an error in a change of 13% (15% among films), against a bar of 10% and 69% for predicting no change", "least_change_taken_as_resolved": "17%"}}}, "atoms_in_the_cell": {"Al": 23, "Mg": 6, "O": 63, "Ta": 9}, "density_g_per_cm3": 4.816, "youngs_modulus_gpa": 123.563, "mean_coordination": 4.816, "mean_bond_length_angstrom": 1.884, "formation_energy_ev_per_atom": -3.111, "static_dielectric_constant": 11.274, "refractive_index": 1.811, "tauc_gap_ev": 5.322, "bulk_modulus_gpa": 91.301, "shear_modulus_gpa": 48.477, "electronic_dielectric_constant": 3.197, "hse06_gap_between_levels_at_gamma_ev": 5.065, "failures": [], "structure_from_the_learned_potential": {"cubic_cell_side_angstrom": 10.572, "positions_angstrom": {"Al": [[0.63, 5.461, 4.386], [2.586, 7.58, 0.371], [3.703, 2.645, 3.095], [3.58, 5.937, 8.731], [5.013, 6.967, 2.602], [0.996, 7.592, 8.095], [8.606, 8.274, 9.518], [1.287, 2.385, 4.871], [9.532, 9.635, 7.199], [8.834, 1.183, 5.321], [7.324, 4.638, 1.958], [2.952, 3.144, 9.236], [4.224, 4.978, 0.939], [0.696, 8.088, 4.793], [0.134, 10.48, 3.296], [1.46, 4.668, 7.097], [8.57, 6.148, 3.941], [3.587, 6.771, 5.764], [8.444, 2.761, 8.107], [5.547, 4.823, 4.621], [0.224, 9.379, 0.227], [6.634, 1.569, 3.064], [8.629, 10.118, 1.63]], "Mg": [[9.136, 6.408, 6.733], [9.991, 7.041, 1.597], [8.529, 2.388, 0.678], [5.184, 9.867, 6.267], [0.646, 1.628, 9.124], [7.991, 3.735, 5.392]], "O": [[4.622, 6.281, 4.341], [5.999, 4.07, 6.171], [0.597, 4.621, 0.116], [10.344, 8.215, 6.359], [8.4, 9.96, 8.547], [7.923, 7.402, 5.052], [7.906, 0.565, 0.331], [2.21, 2.223, 10.548], [3.541, 8.978, 10.477], [5.178, 6.46, 9.098], [9.571, 2.601, 9.455], [1.081, 4.803, 2.828], [2.975, 0.169, 1.894], [1.292, 10.503, 10.024], [5.476, 1.227, 6.218], [2.147, 8.698, 7.263], [8.416, 10.12, 5.793], [9.178, 6.591, 10.016], [7.133, 4.879, 3.916], [5.039, 0.692, 10.319], [10.196, 2.663, 1.737], [6.983, 2.862, 1.958], [3.571, 4.637, 9.914], [2.602, 1.824, 5.968], [5.66, 9.755, 8.077], [6.612, 7.818, 2.812], [3.619, 6.567, 1.352], [4.284, 3.571, 4.459], [3.4, 10.037, 5.464], [5.718, 5.416, 1.763], [4.276, 2.918, 8.143], [0.354, 0.323, 7.28], [1.206, 4.07, 5.447], [10.472, 1.241, 4.516], [9.24, 9.372, 3.359], [7.612, 2.026, 4.424], [1.9, 6.776, 5.096], [7.266, 10.549, 2.681], [9.465, 5.159, 5.139], [7.838, 7.424, 7.877], [2.27, 6.957, 9.289], [5.67, 9.661, 4.457], [4.825, 1.265, 3.235], [1.535, 3.341, 8.217], [10.382, 0.077, 1.587], [8.575, 4.564, 8.019], [3.453, 3.668, 1.748], [8.998, 2.403, 6.536], [10.384, 8.593, 8.961], [4.839, 7.722, 6.682], [1.042, 8.016, 1.001], [3.139, 5.493, 7.058], [7.037, 1.857, 8.612], [0.366, 5.937, 7.675], [3.059, 0.602, 8.433], [1.997, 2.255, 3.27], [10.365, 6.988, 3.716], [9.113, 8.744, 0.636], [4.015, 8.45, 2.921], [8.644, 5.811, 2.229], [8.11, 4.292, 0.265], [1.44, 9.52, 3.987], [6.79, 8.609, 9.934]], "Ta": [[3.18, 0.192, 10.562], [3.756, 10.083, 3.561], [4.57, 2.718, 6.35], [6.733, 0.231, 9.429], [7.4, 8.963, 4.06], [2.201, 10.547, 6.965], [9.481, 4.822, 9.715], [6.064, 7.859, 8.288], [1.209, 3.468, 1.545]]}}, "structure_relaxed_by_dft": {"cubic_cell_side_angstrom": 10.547, "positions_angstrom": {"Al": [[0.64, 5.454, 4.357], [2.585, 7.57, 0.374], [3.699, 2.64, 3.098], [3.562, 5.929, 8.712], [5.009, 6.951, 2.593], [0.983, 7.574, 8.064], [8.574, 8.256, 9.505], [1.286, 2.375, 4.865], [9.511, 9.59, 7.214], [8.818, 1.159, 5.324], [7.307, 4.626, 1.931], [2.926, 3.137, 9.219], [4.215, 4.967, 0.926], [0.686, 8.074, 4.775], [0.159, 10.484, 3.271], [1.445, 4.649, 7.07], [8.554, 6.127, 3.917], [3.574, 6.759, 5.753], [8.408, 2.775, 8.08], [5.541, 4.816, 4.621], [0.215, 9.363, 0.219], [6.618, 1.554, 3.051], [8.608, 10.104, 1.633]], "Mg": [[9.091, 6.391, 6.704], [9.972, 7.022, 1.578], [8.523, 2.396, 0.676], [5.179, 9.832, 6.267], [0.628, 1.618, 9.067], [7.991, 3.714, 5.35]], "O": [[4.614, 6.274, 4.336], [6.011, 4.059, 6.167], [0.603, 4.6, 0.099], [10.328, 8.189, 6.347], [8.369, 9.951, 8.541], [7.917, 7.364, 5.054], [7.889, 0.582, 0.341], [2.186, 2.218, 10.531], [3.551, 8.956, 10.45], [5.148, 6.447, 9.14], [9.541, 2.604, 9.424], [1.123, 4.813, 2.804], [2.937, 0.165, 1.889], [1.277, 10.481, 9.978], [5.475, 1.211, 6.202], [2.152, 8.661, 7.239], [8.388, 10.077, 5.805], [9.181, 6.591, 10.018], [7.118, 4.863, 3.897], [5.015, 0.727, 10.309], [10.161, 2.676, 1.774], [6.975, 2.851, 1.949], [3.523, 4.633, 9.892], [2.605, 1.811, 5.948], [5.635, 9.735, 8.084], [6.62, 7.784, 2.811], [3.6, 6.545, 1.356], [4.278, 3.563, 4.463], [3.406, 9.993, 5.456], [5.709, 5.412, 1.742], [4.26, 2.902, 8.144], [0.338, 0.317, 7.264], [1.204, 4.059, 5.421], [10.454, 1.233, 4.518], [9.234, 9.382, 3.364], [7.607, 1.995, 4.408], [1.892, 6.762, 5.079], [7.227, 10.504, 2.665], [9.456, 5.134, 5.11], [7.826, 7.416, 7.878], [2.253, 6.955, 9.264], [5.668, 9.635, 4.453], [4.814, 1.257, 3.231], [1.517, 3.315, 8.182], [10.362, 0.09, 1.567], [8.55, 4.573, 7.98], [3.472, 3.644, 1.739], [8.978, 2.398, 6.52], [10.344, 8.58, 8.922], [4.828, 7.696, 6.688], [1.04, 8.01, 0.996], [3.126, 5.475, 7.041], [7.004, 1.872, 8.584], [0.355, 5.916, 7.662], [3.057, 0.595, 8.405], [1.994, 2.238, 3.262], [10.338, 6.977, 3.692], [9.087, 8.734, 0.64], [4.033, 8.443, 2.876], [8.644, 5.775, 2.209], [8.077, 4.287, 0.238], [1.446, 9.507, 3.985], [6.77, 8.605, 9.94]], "Ta": [[3.164, 0.198, 10.532], [3.744, 10.062, 3.55], [4.573, 2.71, 6.353], [6.705, 0.249, 9.42], [7.396, 8.938, 4.064], [2.186, 10.513, 6.936], [9.466, 4.823, 9.674], [6.038, 7.833, 8.305], [1.214, 3.454, 1.539]]}}, "run_times": ["melt and quench on the learned potential PET-MAD-S 1.6 (with VASP's single points, to correct its pressure), 6 runs (99 to 101 atoms): 6,150 to 7,235 s each on 4 vCPUs (AMD EPYC).", "r²SCAN+rVV10 relaxation in VASP, 6 runs (99 to 101 atoms): 207 to 767 s each on 16 vCPUs (AMD EPYC).", "r²SCAN response to a field in VASP, 4 runs (99 to 101 atoms): 663 to 1,522 s each on 16 vCPUs (AMD EPYC, Intel Xeon).", "r²SCAN+rVV10 force constants in VASP, 4 runs (99 to 101 atoms): 544 to 740 s each on 16 vCPUs (AMD EPYC).", "r²SCAN+rVV10 elastic constants in VASP, 6 runs (99 to 101 atoms): 588 to 975 s each on 16 vCPUs (AMD EPYC, Intel Xeon).", "HSE06 levels in VASP, 4 runs (99 to 101 atoms): 98 to 183 s each on 16 vCPUs (AMD EPYC).", "r²SCAN optical spectrum in VASP, 4 runs (99 to 101 atoms): 431 to 811 s each on 16 vCPUs (AMD EPYC, Intel Xeon)."]}